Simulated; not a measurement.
{"formula": "As2SeS2", "space_group": "P2_1/c", "property": "refractive index and optical absorption", "method": {"name": "r²SCAN+rVV10 by independent particles, moved to HSE06's gap, without excitons, local fields, phonons or spin–orbit coupling", "program": "dft", "known_error": "In our tests on 54 crystals with direct gaps over 1.2 eV, it missed the refractive index measured below the gap by 3% on average, while Abbe numbers were about a quarter too high, and absorption near the edge was often only half the measured."}, "notes": ["Local fields would lower the index and the absorption most for light polarised perpendicular to its layers. In our tests on four layered semiconductors, that index less the one within the layers was 0.2 to 0.6 too high, so a large birefringence may be half the real one, and a small one many times too small or of the wrong sign.", "The onsets share the error of HSE06's gap. In our tests on 150 semiconductors to which it gave 1 to 4 eV, HSE06 missed the measured gap by 0.3 eV on average, and was up to about 1 eV too narrow in ionic ones.", "The remaining notes are on the crystal's structure and ground state.", "The gap in r²SCAN+rVV10 is typically 20 to 30% too narrow, by our tests."], "caution": "Some of these results are doubtful; see the notes after them.", "structure": {"cell": {"a": 4.483, "b": 9.458, "c": 11.921, "beta": 107.48}, "sites": [["As", "4e", 0.053, 0.1288, 0.2785], ["As", "4e", 0.2881, 0.673, 0.9833], ["Se", "4e", 0.1802, 0.0825, 0.6633], ["S", "4e", 0.0602, 0.7044, 0.5987], ["S", "4e", 0.3688, 0.6313, 0.3831]], "relaxed_in": "r²SCAN+rVV10", "starting_structure": "a calculated one from the Alexandria database"}, "values": {"refractive_index_at_long_wavelengths": 2.92, "electronic_permittivity": 8.55, "refractive_index_at_589_nm": 3.29, "refractive_index_at_589_nm_by_polarisation": {"nearly perpendicular to the bc plane": 2.96, "along b": 3.37, "at 3° from c": 3.51}, "birefringence_at_long_wavelengths": 0.407, "birefringence_at_589_nm": 0.549, "abbe_number": null, "onset_of_direct_absorption_at_1_per_μm_eV": 2.41, "onset_above_band_gap_eV": 0.62, "onset_of_direct_absorption_at_10_per_μm_eV": 2.84, "direct_absorption_at_589_nm_per_μm": 0.087, "efficiency_of_an_ideal_solar_cell_0.5_μm_thick_by_direct_absorption_percent": 11.1}, "measured": ["Measured on As40S40Se20 (amorphous): refractive index 2.55 (at 1550 nm)."], "ground_state": {"method": "r²SCAN+rVV10", "program": "dft", "energy_above_hull_meV_per_atom": 20, "magnetic_order": "none"}, "notes_on_the_results": {"notes": ["Every transition is moved up by 0.54 eV, which makes the least direct gap 1.92 eV, as in HSE06. The band gap in HSE06 is 1.79 eV, and without phonons nothing is absorbed between the two.", "The transition across r²SCAN+rVV10's least direct gap, at Γ, is forbidden or nearly so: its Kane energy 2|p|²/m is under 0.01 eV. The first transition at that point whose mean Kane energy is 1 eV or more lies 1.54 eV higher.", "Direct absorption that is under 1 per μm, but can still matter in a thick piece, begins at the least direct gap of 1.92 eV.", "Some polarisation reaches 1 per μm at 2.37 eV, and at 2.47 eV all of them do, a spread of 0.11 eV. The first polarisation lies at 5° from a and the last at 29° from c, 84° apart.", "Up to 9 eV, the mean ε₂, smoothed, has a peak of 12 at 5.0 eV.", "Light of 589 nm lies above the direct gap, so the index there is the real part of a complex one, which we haven't tested and which can change fast with the wavelength. The mean index rises by 0.4569 from 656 to 486 nm, for an Abbe number of 5.0, which doesn't count, since the crystal absorbs at or near those wavelengths.", "Sunlight (AM1.5G) offers 19.9 mA/cm² above the band gap of 1.79 eV, of which a film 500 nm thick on a mirror, with no reflection at its front, absorbs 8.2 by direct transitions. With only the radiative loss of a perfect absorber with that gap, a film's efficiency would be 11.1%.", "The remaining notes are on the crystal's structure and ground state.", "The crystal lies 20 meV per atom above another structure of this formula, one from our own calculations in space group P2_1/c too but with its atoms arranged differently."]}, "run_times": {"this_property": ["HSE06 single point with band energies (20 atoms, 45 k-points, bands at 2 k-points): 35 s on 32 vCPUs (AMD EPYC).", "r²SCAN+rVV10 single point with independent-particle optics, 2 runs (20 atoms, 45 k-points): 17 s (1 k-point for the optics, 30 empty bands) and 3.5 min (89 empty bands) on 16 vCPUs (AMD EPYC).", "Together these used 78 vCPU-minutes."]}}